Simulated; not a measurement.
{"formula": "ErFeO3", "space_group": "Pnma", "property": "relaxed structure and ground state", "method": {"name": "revPBE+D3", "program": "our DFT code", "in_general": "The crystal is relaxed with density functional theory in our DFT code, a plane-wave PAW code, using revPBE+D3, with spin. That is revPBE, a GGA functional, with the D3(BJ) correction for dispersion forces. DFT starts from a learned potential's guess (PET-MAD or PET-OMat) where that lies near the starting structure, and from the starting structure too where the guess goes far. A few collinear magnetic orders are tried wherever a moment survives, and the relaxation keeps the starting symmetry unless such an order lowers it. All this is at 0 K, for perfectly ordered crystals, without zero-point energy, spin–orbit coupling or a Hubbard U.", "caveats": ["Holding 4f in the core can leave false steps in formation energy against La and Lu, which keep it in the valence. We haven't measured them in revPBE+D3. A frozen 4f shell overstates the lanthanides' contraction. In our r²SCAN tests against measured cells, insulators' volumes were typically 2% too large with Pr or Nd and 1 to 2% too small with Dy to Tm, against 0.5% too large with Y, La or Lu.", "Our PAW files hold the 4f electrons of Er in the core, as those of a trivalent ion, so its 4f moments and levels are left out unless a method treats that shell by name."]}, "notes": ["Er is calculated as trivalent, with its 4f electrons held in the core, so their moment and levels are left out. Its PAW file is pslibrary's, regenerated by Quantum ESPRESSO 7.5's atomic code with an added f projector that was set by agreement with VASP.", "Holding 4f in the core can leave false steps in formation energy against La and Lu, which keep it in the valence. We haven't measured them in revPBE+D3. A frozen 4f shell overstates the lanthanides' contraction. In our r²SCAN tests against measured cells, insulators' volumes were typically 2% too large with Pr or Nd and 1 to 2% too small with Dy to Tm, against 0.5% too large with Y, La or Lu."], "values": {"volume_Å3_per_atom": 11.09, "density_g_per_cm3": 8.12, "formation_energy_eV_per_atom": -2.432, "band_gap_eV": 0.62, "least_direct_gap_eV": 0.62, "magnetic_order_without_4f_moments": "antiferromagnetic", "net_spin_moment_without_4f_moments_μB_per_formula_unit": 0.0, "largest_atomic_spin_moment_without_4f_moments_μB": 3.54}, "structure": {"cell": {"a": 5.612, "b": 7.573, "c": 5.216}, "sites": [["Er", "4c", 0.0751, 0.25, 0.4776], ["Fe", "4a", 0, 0, 0], ["O", "4c", 0.457, 0.25, 0.6195], ["O", "8d", 0.1923, 0.5604, 0.6895]], "relaxed_in": "revPBE+D3", "starting_structure": "a measured one from the Crystallography Open Database", "before_relaxation": {"space_group": "Pnma", "cell": {"a": 5.582, "b": 7.591, "c": 5.263}, "sites": [["Er", "4c", 0.0691, 0.25, 0.4815], ["Fe", "4a", 0, 0, 0], ["O", "4c", 0.4594, 0.25, 0.6137], ["O", "8d", 0.1941, 0.5573, 0.691]]}}, "measured": ["Measured at an unlisted temperature: a = 5.582 Å, b = 7.591 Å and c = 5.263 Å (Marezio et al., Acta Crystallographica B 26, 2008, 1970; COD 2107087). The relaxed volume is 0.6% smaller. In the measured cell, the relaxed fractional coordinates put every atom within 0.04 Å of its measured place."], "notes_on_the_results": {"notes": ["Relaxed ErFeO₃: space group Pnma, 20 atoms in the primitive cell, 11.09 Å³ per atom, 8.12 g/cm³", "Neighbours: Er has 8 O at 2.20 to 2.68 Å [1 more O at 3.18 Å]. Fe has 6 O (2 at 2.00, 2 at 2.01 and 2 at 2.04 Å) [FeO₆ octahedron]. O1 has 2 Fe at 2.01 Å and 2 Er at 2.20 and 2.27 Å. O2 has 2 Fe at 2.00 and 2.04 Å (143° apart) and 3 Er (1 at 2.25, 1 at 2.45 and 1 at 2.68 Å). The shortest Er–Fe distance is 3.05 Å, Er–Er 3.68 Å and Fe–Fe 3.79 Å.", "Formation energy: −2.432 eV per atom, from hcp Er (space group P6_3/mmc), ferromagnetic bcc Fe (space group Im-3m) and O₂ molecules.", "Magnetism: antiferromagnetic, with no net moment. Spins are opposed in all of the Fe–Fe pairs at 3.79 Å and in all at 3.83 Å. The spins form alternating (110) layers, 2.3 Å apart. The pairs that O bridges at over 140° are Fe–O–Fe at 3.79 Å (141°) and 3.83 Å (143°), all opposed. The moments within atomic spheres, whose radii are about 0.4 of each atom's shortest bond and so grow with it, are Fe ±3.54 μB. Er's 4f moment is left out, since its 4f electrons are held in the core.", "This is the lowest state found from 30 collinear starts. On one structure close to the final one, rougher runs with fewer k-points give the states these energies in meV per Fe, by the share of Fe–Fe pairs that are opposed: this order (all at 3.79 Å and all at 3.83 Å), −255; none at 3.79 Å and all at 3.83 Å, −161; half at 3.79 Å and half at 3.83 Å, −97; none at 3.79 Å and half at 3.83 Å, −72; parallel, 0. With each relaxed and with the full k-points, this state lies 198 meV per Fe below parallel spins. The list leaves out further states, from −60 up. In the list, the states at −161, −72 and 0 are metals.", "Band gap (revPBE+D3): 0.62 eV, direct, at the zone-boundary point k = (0, 0.5, 0.5). Here k is in the reciprocal axes of the conventional cell."]}, "run_times": {"this_calculation": ["The learned potential PET-OMat, first guess at the structure, which DFT may not use (20 atoms): 5 s on 4 vCPUs (AMD EPYC).", "Our DFT code, revPBE+D3 single point, 22 runs (20 atoms): from 11 s (96 k-points, light settings) to 53 s (96 k-points, spin-polarised, light settings) on 4 vCPUs, summing to 11 min.", "Our DFT code, revPBE+D3 single point, 19 runs (spin-polarised): from 9 s (40 atoms, 36 k-points, light settings) to 29 s (40 atoms, 4×4×4 k-mesh, light settings) on 16 vCPUs (AMD EPYC), summing to 5.1 min.", "Our DFT code, revPBE+D3 relaxation, 4 runs (20 atoms, spin-polarised): from 70 s (180 k-points, 8 steps) to 3.8 min (200 k-points, 9 steps) on 16 vCPUs, summing to 8.6 min.", "Our DFT code, revPBE+D3 single point with band energies, 2 runs (20 atoms, 180 k-points, spin-polarised): 34 s (bands at 182 k-points) and 39 s (bands at 40 k-points) on 16 vCPUs.", "s-dftd3, D3 dispersion energies at several volumes (20 atoms): 1 s on 4 vCPUs (Intel Xeon).", "Together these used 4.7 vCPU-hours."]}}